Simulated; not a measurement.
{"material": "amorphous SiO₂/largely crystalline HfO₂ with an oxide layer of 50% Tb and 50% Zr", "family": "dipole layers between amorphous silica and largely crystalline hafnia", "design": {"dopant": "Zr", "codopant": "Tb", "share": 50}, "added_cations_1e14_per_cm2": {"Tb": 3.63, "Zr": 3.63}, "method": "Learned potentials made this structure. NEP89 quenched the two films, and PET-MAD relaxed them, and then, with every mass set to 25 u, melted the middle of the stack at 5000 K, held it at 3200 K for 4.5 ps, cooled it to 1400 K in 9 ps and then to 100 K, and relaxed it. r²SCAN in our DFT code at 500 eV (PAW, Γ point, dipole correction) then relaxed it for up to 12 steps, towards 0.12 eV/Å. Atoms tagged 0 stayed where the potentials put them, and those tagged 2 moved as one body. The undoped stacks' and crystalline oxides' values were calculated beforehand in our DFT code, with the same PAW files. A threshold shift is the vacuum step of a blank, which is the same stack with a layer of HfO₂, less this stack's. The learned potential is poor for open 4f shells, so it melted Y in place of Tb, and only the DFT relaxation tells the two apart. There Tb is trivalent, with its 4f electrons held in the core, so their levels are left out of the gap.", "check_against_measurements": "This method missed its check: for six elements, differences between mean shifts were 0.32 V off, where 0.25 was allowed and predicting no change gives 0.44. That supports a large change's direction, and not its size. The other quantities are unchecked. No measured shift was compared for Tb. No measured shift was compared for Zr.", "limits": "There is no silicon channel, gate metal or fixed charge, and the layer was put at the interface by hand. The potentials have no explicit long-range electrostatics. PET-MAD's energies favour large dipoles more than r²SCAN's do, so it probably exaggerates differences between layers. The slab's free faces can set its gap. The melt's height is fixed by an assumed volume for each oxide, which the added thickness mostly repeats.", "note": "This is one small glass. Its step scatters from glass to glass by 0.6 to 1.2 V, depending on the layer, so only the mean of many is a prediction. A state's shares are as our DFT code divides it among the atoms, and another division would give other shares.", "caution": "Some of these results are doubtful; see the notes after them.", "zero_of_the_shifts": "The blank only adds HfO₂ to HfO₂, which should shift nothing, yet its vacuum step lies 0.26 ± 0.05 V from that of the stack with no layer, for an unknown cause. So the zero of these shifts is unsure by about that much, and those from the blank were mostly more negative than the measured ones.", "threshold_shift_of_all_cells_V": {"mean": -0.348, "standard_error": 0.06, "cells": 125, "mean_from_the_stack_with_no_layer": -0.085}, "r2SCAN": {"vacuum_step_hafnia_less_silica_eV": -1.776, "slab_gap_eV": 4.346, "highest_filled_state_shares": {"O": 0.95, "Si": 0.01, "Hf": 0.02, "Tb": 0.02, "Zr": 0.01}, "lowest_empty_state_shares": {"O": 0.4, "Si": 0.0, "Hf": 0.57, "Tb": 0.0, "Zr": 0.03}, "threshold_shift_V": 0.275, "largest_force_left_eV_per_angstrom": 0.1, "dopants": {"Tb": {"effective_coordination_number": 5.52, "oxygen_bond_angstrom": 2.301, "share_of_its_oxygens_on_Si": 0.32, "share_of_its_oxygens_on_Hf": 0.63}, "Zr": {"effective_coordination_number": 4.97, "oxygen_bond_angstrom": 2.049, "share_of_its_oxygens_on_Si": 0.29, "share_of_its_oxygens_on_Hf": 0.62}}, "Si_O_Si_bridges": 44, "oxygens_on_one_Si": 8, "O_O_bonds": 0}, "structure_from_the_learned_potentials": {"cell_angstrom": [10.5, 10.5, 29.0], "elements": "O Si O O O O Si O O O Si O O O Si O O Si O Si O Si O O O Si O Si Si O Si Si O O O O Si O O O O O Si O O O O O Si Si Si Si O O O O O O O O Si O O Si Si Si O O Si O Si O O Hf O Hf Hf Hf Hf O Hf O Hf Hf O O Hf O Hf O Hf O Hf O O Hf O O O Hf O Hf O O O O O O O O O O Hf O O O O O O O O O O O Hf Hf Hf O Hf O O Hf O O O O Hf O Hf O Hf O O O O O O Tb Zr Zr Zr Tb O Zr O Tb O O O O O O O O O Tb", "tags": "0101000010011010010001010111010000100011110111101101010110111110100100111122112212211212121122221111122122211221212221111222122111121211122221211111111111111111111111", "positions_angstrom": [[2.121, 7.28, 5.107], [6.366, 9.658, 9.508], [10.264, 1.556, 7.842], [0.356, 8.379, 15.433], [2.691, 8.242, 7.597], [8.355, 8.876, 6.662], [4.831, 10.38, 5.991], [0.05, 10.174, 5.882], [5.971, 0.173, 14.173], [6.27, 8.581, 8.23], [0.687, 0.964, 6.619], [2.068, 5.499, 12.665], [1.38, 2.337, 9.754], [10.127, 7.461, 5.478], [1.111, 8.25, 11.025], [0.096, 8.623, 7.894], [5.405, 4.219, 6.257], [5.43, 5.011, 9.993], [1.073, 3.748, 7.447], [0.381, 2.865, 8.601], [3.674, 9.359, 5.413], [9.264, 3.57, 10.892], [3.021, 3.514, 5.584], [6.926, 5.816, 13.164], [0.8, 4.905, 5.123], [4.853, 3.533, 14.381], [4.194, 2.082, 14.013], [4.994, 0.964, 13.146], [0.868, 6.426, 5.691], [5.935, 3.45, 10.074], [1.425, 3.586, 5.872], [3.498, 0.993, 8.214], [4.831, 1.484, 5.517], [4.603, 10.494, 7.583], [6.379, 0.848, 9.485], [6.742, 6.724, 6.5], [9.913, 8.779, 6.432], [4.023, 2.496, 7.816], [3.476, 0.753, 9.797], [2.72, 3.099, 11.83], [10.259, 9.084, 10.675], [6.53, 6.038, 10.596], [6.857, 8.356, 6.744], [4.007, 5.145, 10.749], [0.957, 8.044, 12.64], [9.726, 3.731, 9.341], [5.066, 9.235, 10.37], [1.055, 6.288, 7.31], [3.254, 4.618, 12.099], [7.634, 6.127, 11.762], [1.317, 7.613, 8.2], [8.826, 9.043, 11.443], [0.813, 2.128, 5.469], [2.465, 9.094, 10.811], [2.126, 0.716, 7.361], [6.028, 1.638, 12.06], [1.278, 0.883, 12.111], [6.137, 9.443, 5.748], [8.154, 2.37, 10.936], [1.278, 7.191, 9.775], [3.739, 10.022, 10.828], [0.022, 3.131, 11.807], [6.432, 3.362, 14.574], [5.452, 5.758, 6.87], [6.594, 2.057, 10.572], [3.242, 7.932, 6.079], [4.287, 6.706, 6.264], [7.723, 9.453, 10.344], [4.372, 2.923, 6.273], [5.309, 5.519, 8.477], [1.38, 2.319, 11.394], [7.899, 7.374, 19.982], [4.335, 9.319, 20.141], [7.699, 6.051, 18.413], [2.602, 3.374, 21.872], [4.352, 4.788, 22.358], [2.702, 3.498, 19.813], [9.465, 3.534, 19.719], [4.352, 10.035, 22.371], [6.106, 5.9, 22.077], [6.254, 8.738, 19.69], [9.601, 3.37, 21.876], [0.852, 4.785, 22.358], [2.515, 8.361, 19.737], [9.539, 4.897, 18.285], [2.602, 0.648, 22.075], [9.605, 8.464, 19.643], [4.351, 8.661, 23.843], [8.92, 7.778, 15.814], [7.848, 3.413, 23.83], [2.367, 8.729, 16.134], [7.63, 2.248, 19.462], [9.603, 2.119, 23.459], [2.601, 8.622, 21.888], [4.348, 3.416, 23.828], [0.853, 10.034, 22.371], [9.721, 9.989, 18.233], [0.867, 9.709, 20.237], [1.892, 1.729, 19.789], [1.11, 5.682, 17.825], [8.419, 7.522, 11.832], [7.854, 4.786, 22.361], [0.852, 6.22, 23.888], [2.222, 6.691, 16.27], [4.352, 0.977, 23.888], [6.099, 3.376, 21.874], [6.1, 8.623, 21.888], [0.856, 4.414, 20.134], [2.242, 9.486, 17.988], [0.853, 0.976, 23.889], [0.855, 3.414, 23.828], [9.125, 7.491, 17.771], [2.602, 7.367, 23.467], [4.371, 4.569, 20.322], [7.858, 6.22, 23.891], [9.602, 0.643, 22.08], [6.104, 0.648, 22.077], [6.48, 10.005, 18.032], [4.568, 0.78, 16.501], [2.371, 9.9, 14.606], [9.976, 2.075, 18.402], [9.603, 5.898, 22.073], [9.6, 8.619, 21.886], [4.352, 6.221, 23.887], [8.11, 0.726, 18.241], [7.851, 10.033, 22.373], [6.102, 2.124, 23.458], [7.656, 9.224, 15.542], [6.0, 3.485, 19.654], [7.911, 9.935, 20.193], [10.262, 0.901, 14.73], [2.603, 2.124, 23.457], [3.103, 6.771, 18.747], [2.601, 5.9, 22.072], [2.539, 4.26, 17.941], [9.309, 6.393, 14.386], [3.599, 2.367, 16.951], [7.852, 0.974, 23.893], [9.604, 7.366, 23.467], [0.852, 8.661, 23.843], [6.104, 7.369, 23.469], [5.97, 7.29, 18.338], [7.847, 8.66, 23.844], [1.738, 1.656, 16.896], [0.7, 7.237, 19.341], [4.385, 2.479, 18.81], [7.526, 6.117, 16.275], [10.274, 2.675, 16.123], [0.994, 0.586, 18.548], [7.854, 4.916, 14.644], [5.748, 9.745, 16.08], [0.951, 6.26, 14.282], [8.732, 4.954, 11.49], [0.693, 10.124, 13.541], [7.775, 4.676, 20.196], [4.453, 6.103, 17.226], [6.136, 4.67, 18.1], [9.001, 9.986, 12.772], [4.424, 4.569, 13.243], [4.402, 8.254, 16.119], [9.025, 3.331, 14.478], [3.977, 0.05, 12.329], [8.127, 1.471, 16.436], [0.515, 4.791, 16.105], [4.193, 3.97, 15.827], [8.113, 1.193, 14.205]]}, "structure_after_r2SCAN": {"cell_angstrom": [10.5, 10.5, 29.0], "elements": "O Si O O O O Si O O O Si O O O Si O O Si O Si O Si O O O Si O Si Si O Si Si O O O O Si O O O O O Si O O O O O Si Si Si Si O O O O O O O O Si O O Si Si Si O O Si O Si O O Hf O Hf Hf Hf Hf O Hf O Hf Hf O O Hf O Hf O Hf O Hf O O Hf O O O Hf O Hf O O O O O O O O O O Hf O O O O O O O O O O O Hf Hf Hf O Hf O O Hf O O O O Hf O Hf O Hf O O O O O O Tb Zr Zr Zr Tb O Zr O Tb O O O O O O O O O Tb", "tags": "0101000010011010010001010111010000100011110111101101010110111110100100111122112212211212121122221111122122211221212221111222122111121211122221211111111111111111111111", "positions_angstrom": [[2.121, 7.28, 5.107], [6.43, 9.623, 9.507], [10.264, 1.556, 7.842], [0.563, 8.277, 15.271], [2.691, 8.242, 7.597], [8.355, 8.876, 6.662], [4.831, 10.38, 5.991], [0.05, 10.174, 5.882], [6.102, 0.048, 14.048], [6.27, 8.581, 8.23], [0.687, 0.964, 6.619], [2.144, 5.367, 12.446], [1.415, 2.324, 9.72], [10.127, 7.461, 5.478], [1.2, 8.195, 10.967], [0.096, 8.623, 7.894], [5.405, 4.219, 6.257], [5.506, 4.905, 9.93], [1.073, 3.748, 7.447], [0.381, 2.865, 8.601], [3.674, 9.359, 5.413], [9.287, 3.457, 10.953], [3.021, 3.514, 5.584], [6.953, 5.938, 13.18], [0.8, 4.905, 5.123], [5.038, 3.459, 14.248], [4.337, 1.968, 14.098], [5.059, 0.854, 13.108], [0.868, 6.426, 5.691], [6.112, 3.387, 9.956], [1.425, 3.586, 5.872], [3.498, 0.993, 8.214], [4.831, 1.484, 5.517], [4.603, 10.494, 7.583], [6.461, 0.795, 9.446], [6.742, 6.724, 6.5], [9.913, 8.779, 6.432], [4.023, 2.496, 7.816], [3.517, 0.736, 9.8], [2.785, 2.901, 11.846], [10.362, 9.054, 10.632], [6.571, 5.93, 10.584], [6.857, 8.356, 6.744], [4.06, 4.91, 10.624], [1.082, 7.946, 12.563], [9.712, 3.685, 9.397], [5.15, 9.229, 10.404], [1.055, 6.288, 7.31], [3.321, 4.434, 11.976], [7.659, 6.07, 11.751], [1.317, 7.613, 8.2], [8.922, 8.943, 11.372], [0.813, 2.128, 5.469], [2.558, 9.012, 10.714], [2.126, 0.716, 7.361], [5.958, 1.617, 11.976], [1.297, 0.74, 12.014], [6.137, 9.443, 5.748], [8.211, 2.222, 11.02], [1.303, 7.12, 9.746], [3.791, 9.987, 10.803], [0.086, 3.032, 11.807], [6.62, 3.275, 14.296], [5.452, 5.758, 6.87], [6.659, 1.986, 10.539], [3.242, 7.932, 6.079], [4.287, 6.706, 6.264], [7.796, 9.397, 10.318], [4.372, 2.923, 6.273], [5.309, 5.519, 8.477], [1.418, 2.196, 11.354], [8.125, 7.152, 19.752], [4.548, 9.08, 19.939], [7.937, 5.815, 18.207], [2.813, 3.112, 21.652], [4.563, 4.526, 22.138], [2.894, 3.26, 19.559], [9.65, 3.283, 19.527], [4.563, 9.773, 22.151], [6.317, 5.638, 21.858], [6.464, 8.511, 19.474], [9.812, 3.108, 21.656], [1.063, 4.523, 22.138], [2.726, 8.123, 19.538], [9.731, 4.564, 18.026], [2.812, 0.386, 21.855], [9.832, 8.237, 19.432], [4.562, 8.399, 23.623], [9.154, 7.63, 15.66], [8.059, 3.15, 23.611], [2.625, 8.579, 15.932], [7.82, 2.014, 19.287], [9.814, 1.857, 23.24], [2.812, 8.36, 21.668], [4.559, 3.154, 23.609], [1.064, 9.771, 22.151], [9.918, 9.736, 17.993], [1.068, 9.487, 20.021], [2.176, 1.458, 19.541], [1.298, 5.517, 17.621], [8.567, 7.382, 11.641], [8.065, 4.524, 22.141], [1.062, 5.958, 23.669], [2.402, 6.545, 16.102], [4.563, 0.715, 23.668], [6.31, 3.113, 21.654], [6.31, 8.361, 21.668], [1.047, 4.152, 19.938], [2.444, 9.24, 17.796], [1.064, 0.714, 23.67], [1.066, 3.152, 23.609], [9.47, 7.182, 17.581], [2.813, 7.105, 23.247], [4.572, 4.307, 20.096], [8.068, 5.957, 23.672], [9.813, 0.38, 21.86], [6.315, 0.386, 21.858], [6.667, 9.799, 17.852], [4.615, 0.401, 16.369], [2.528, 9.811, 14.464], [10.167, 1.789, 18.271], [9.814, 5.636, 21.854], [9.811, 8.357, 21.666], [4.563, 5.959, 23.667], [8.311, 0.495, 18.067], [8.062, 9.771, 22.153], [6.313, 1.862, 23.238], [7.875, 9.059, 15.424], [6.19, 3.255, 19.401], [8.131, 9.697, 19.985], [10.384, 0.777, 14.662], [2.814, 1.862, 23.237], [3.304, 6.521, 18.572], [2.812, 5.638, 21.853], [2.638, 4.025, 17.7], [9.494, 6.309, 14.178], [3.786, 2.116, 16.625], [8.063, 0.712, 23.673], [9.814, 7.104, 23.247], [1.063, 8.399, 23.623], [6.315, 7.107, 23.249], [6.207, 7.085, 18.114], [8.058, 8.398, 23.625], [1.915, 1.463, 16.686], [0.924, 6.996, 19.228], [4.596, 2.309, 18.465], [7.769, 5.936, 16.093], [10.414, 2.58, 16.041], [1.207, 0.35, 18.321], [8.066, 4.828, 14.42], [5.946, 9.512, 15.904], [1.148, 6.136, 14.132], [8.67, 4.763, 11.673], [0.795, 9.983, 13.5], [7.984, 4.449, 19.979], [4.665, 5.902, 17.012], [6.376, 4.467, 17.889], [9.081, 9.826, 12.733], [4.505, 4.423, 13.104], [4.619, 8.01, 15.882], [9.184, 3.19, 14.36], [3.985, -0.02, 12.328], [8.223, 1.33, 16.31], [0.678, 4.684, 15.88], [4.454, 3.886, 15.714], [8.254, 1.109, 14.071]]}, "notes_on_the_results": {"known_limit": "Where our DFT code holds a lanthanide's 4f shell in the core, it uses pslibrary's PAW files with an added f projector. That projector was set by agreement with VASP, so a repeat in VASP isn't wholly independent. "}, "run_times": ["melt and quench of 2 cells with the learned potential PET-MAD, 64 runs (166 atoms): 2,493 to 5,575 s each on 4 vCPUs (AMD EPYC, Intel Xeon).", "r²SCAN relaxation in our DFT code, 127 runs (166 atoms): 112 to 939 s each on 16 vCPUs (AMD EPYC, Intel Xeon).", "HSE06 single point in our DFT code, 4 runs (166 atoms): 434 to 899 s each on 16 vCPUs (AMD EPYC, Intel Xeon)."]}